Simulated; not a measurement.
{"series": "Core levels after adsorption of pyridine on the bare (110) faces of zinc-blende semiconductors", "what_changes": "the compound", "about": "These values are gathered from the members' own records, and the series may have further members that aren't given here. A pair of members is compared in the methods that have both. The methods disagree on it if two put it in opposite orders, each by more than any stated margin, and it's otherwise too close to tell if one is within that margin. Signs are counted likewise. A percentage is null where the mean size is within the margin. Agreement between methods doesn't show that they're right.", "quantities": [{"quantity": "N 1s binding energy from the clean face's vacuum level, in eV", "methods_and_checks": ["Plane-wave PAW DFT in VASP 6.6.1, as the difference of total energies with and without a core hole, corrected on a surface for the hole's periodic images. Each functional takes the same structure, which r²SCAN+rVV10 in our DFT code relaxed, mostly from a learned potential's proposal. Each element's binding energies are tied to one measured line, so the functionals' agreement on their size shows little, and it's their changes between members that test them. The runs have a frozen core, and on our test molecules r²SCAN's 2p shifts of Al, Si, P and S were on average 6 to 7% larger than all-electron PySCF's, by up to 0.6 eV, and some metals' were off by as large a share or more. A small shift whose initial- and final-state parts nearly cancel can be off by a larger one. A member with unlike atoms of an element gives the sort that its note names. Unless the quantity names an element, that atom can be of another element from one member to the next, as the one that binds comes first. Outside metals each face has its own zero, its vacuum level, so a change of binding energy between faces includes that of their potentials, and spectra wouldn't show it as it stands. Members can differ in their site and coverage, and their own records have the known errors."], "members": [{"member": "bare GaAs(110)", "note": "1s of N in pyridine, bonded to 2 C, and to Ga of the surface; its own record has a doubt; its sort is unchecked against measurements. Its energy was slow to settle, probably as electrons drifted into a level that the hole pulls down, so every functional's value may include some or all of that transfer.", "HSE06": 404.92, "PBEsol": 404.79}, {"member": "bare InP(110)", "note": "1s of N in pyridine, bonded to 2 C, and to In of the surface; its own record has a doubt; its sort is unchecked against measurements. Its energy was slow to settle, probably as electrons drifted into a level that the hole pulls down, so every functional's value may include some or all of that transfer.", "HSE06": 404.79}, {"member": "bare In₀.₅Ga₀.₅As(110)", "note": "1s of N in pyridine, bonded to 2 C, and to Ga of the surface; its own record has a doubt; its sort is unchecked against measurements. Its energy was slow to settle, probably as electrons drifted into a level that the hole pulls down, so every functional's value may include some or all of that transfer.", "HSE06": 404.85, "PBEsol": 404.73}, {"member": "bare zinc-blende ZnS(110)", "note": "1s of N in pyridine, bonded to 2 C, and to Zn of the surface; its own record has a doubt; its sort is unchecked against measurements. Its energy was slow to settle, probably as electrons drifted into a level that the hole pulls down, so every functional's value may include some or all of that transfer.", "HSE06": 405.31, "PBEsol": 405.24}]}, {"quantity": "shift from free pyridine's N bonded to 2 C, in eV", "methods_and_checks": ["Plane-wave PAW DFT in VASP 6.6.1, as the difference of total energies with and without a core hole, corrected on a surface for the hole's periodic images. Each functional takes the same structure, which r²SCAN+rVV10 in our DFT code relaxed, mostly from a learned potential's proposal. Each element's binding energies are tied to one measured line, so the functionals' agreement on their size shows little, and it's their changes between members that test them. The runs have a frozen core, and on our test molecules r²SCAN's 2p shifts of Al, Si, P and S were on average 6 to 7% larger than all-electron PySCF's, by up to 0.6 eV, and some metals' were off by as large a share or more. A small shift whose initial- and final-state parts nearly cancel can be off by a larger one. A member with unlike atoms of an element gives the sort that its note names. Unless the quantity names an element, that atom can be of another element from one member to the next, as the one that binds comes first. Outside metals each face has its own zero, its vacuum level, so a change of binding energy between faces includes that of their potentials, and spectra wouldn't show it as it stands. Members can differ in their site and coverage, and their own records have the known errors."], "members": [{"member": "bare GaAs(110)", "note": "1s of N in pyridine, bonded to 2 C, and to Ga of the surface; counted from free pyridine's N bonded to 2 C; its own record has a doubt; its sort is unchecked against measurements. Its energy was slow to settle, probably as electrons drifted into a level that the hole pulls down, so every functional's value may include some or all of that transfer.", "HSE06": 0.31}, {"member": "bare InP(110)", "note": "1s of N in pyridine, bonded to 2 C, and to In of the surface; counted from free pyridine's N bonded to 2 C; its own record has a doubt; its sort is unchecked against measurements. Its energy was slow to settle, probably as electrons drifted into a level that the hole pulls down, so every functional's value may include some or all of that transfer.", "HSE06": 0.17, "PBEsol": -0.01}, {"member": "bare In₀.₅Ga₀.₅As(110)", "note": "1s of N in pyridine, bonded to 2 C, and to Ga of the surface; counted from free pyridine's N bonded to 2 C; its own record has a doubt; its sort is unchecked against measurements. Its energy was slow to settle, probably as electrons drifted into a level that the hole pulls down, so every functional's value may include some or all of that transfer.", "HSE06": 0.24, "PBEsol": 0.04}, {"member": "bare zinc-blende ZnS(110)", "note": "1s of N in pyridine, bonded to 2 C, and to Zn of the surface; counted from free pyridine's N bonded to 2 C; its own record has a doubt; its sort is unchecked against measurements. Its energy was slow to settle, probably as electrons drifted into a level that the hole pulls down, so every functional's value may include some or all of that transfer.", "HSE06": 0.7, "PBEsol": 0.56}]}, {"quantity": "C 1s binding energy from the clean face's vacuum level, in eV", "methods_and_checks": ["Plane-wave PAW DFT in VASP 6.6.1, as the difference of total energies with and without a core hole, corrected on a surface for the hole's periodic images. Each functional takes the same structure, which r²SCAN+rVV10 in our DFT code relaxed, mostly from a learned potential's proposal. Each element's binding energies are tied to one measured line, so the functionals' agreement on their size shows little, and it's their changes between members that test them. The runs have a frozen core, and on our test molecules r²SCAN's 2p shifts of Al, Si, P and S were on average 6 to 7% larger than all-electron PySCF's, by up to 0.6 eV, and some metals' were off by as large a share or more. A small shift whose initial- and final-state parts nearly cancel can be off by a larger one. A member with unlike atoms of an element gives the sort that its note names. Unless the quantity names an element, that atom can be of another element from one member to the next, as the one that binds comes first. Outside metals each face has its own zero, its vacuum level, so a change of binding energy between faces includes that of their potentials, and spectra wouldn't show it as it stands. Members can differ in their site and coverage, and their own records have the known errors."], "members": [{"member": "bare GaAs(110)", "note": "1s of C in pyridine, bonded to H, N and C; its own record has a doubt; its sort is unchecked against measurements. Its energy was slow to settle, probably as electrons drifted into a level that the hole pulls down, so every functional's value may include some or all of that transfer.", "HSE06": 291.12, "PBEsol": 290.93}, {"member": "bare InP(110)", "note": "1s of C in pyridine, bonded to H, N and C; its own record has a doubt; its sort is unchecked against measurements. Its energy was slow to settle, probably as electrons drifted into a level that the hole pulls down, so every functional's value may include some or all of that transfer.", "HSE06": 291.19, "PBEsol": 291.05}, {"member": "bare In₀.₅Ga₀.₅As(110)", "note": "1s of C in pyridine, bonded to H, N and C; its own record has a doubt; its sort is unchecked against measurements. Its energy was slow to settle, probably as electrons drifted into a level that the hole pulls down, so every functional's value may include some or all of that transfer.", "HSE06": 291.03, "PBEsol": 290.84}, {"member": "bare zinc-blende ZnS(110)", "note": "1s of C in pyridine, bonded to H, N and C; its own record has a doubt; its sort is unchecked against measurements. Its energy was slow to settle, probably as electrons drifted into a level that the hole pulls down, so every functional's value may include some or all of that transfer.", "HSE06": 291.64, "PBEsol": 291.49}]}, {"quantity": "shift from free pyridine's C bonded to H, N and C, in eV", "methods_and_checks": ["Plane-wave PAW DFT in VASP 6.6.1, as the difference of total energies with and without a core hole, corrected on a surface for the hole's periodic images. Each functional takes the same structure, which r²SCAN+rVV10 in our DFT code relaxed, mostly from a learned potential's proposal. Each element's binding energies are tied to one measured line, so the functionals' agreement on their size shows little, and it's their changes between members that test them. The runs have a frozen core, and on our test molecules r²SCAN's 2p shifts of Al, Si, P and S were on average 6 to 7% larger than all-electron PySCF's, by up to 0.6 eV, and some metals' were off by as large a share or more. A small shift whose initial- and final-state parts nearly cancel can be off by a larger one. A member with unlike atoms of an element gives the sort that its note names. Unless the quantity names an element, that atom can be of another element from one member to the next, as the one that binds comes first. Outside metals each face has its own zero, its vacuum level, so a change of binding energy between faces includes that of their potentials, and spectra wouldn't show it as it stands. Members can differ in their site and coverage, and their own records have the known errors."], "members": [{"member": "bare GaAs(110)", "note": "1s of C in pyridine, bonded to H, N and C; counted from free pyridine's C bonded to H, N and C; its own record has a doubt; its sort is unchecked against measurements. Its energy was slow to settle, probably as electrons drifted into a level that the hole pulls down, so every functional's value may include some or all of that transfer.", "HSE06": -0.28, "PBEsol": -0.47}, {"member": "bare InP(110)", "note": "1s of C in pyridine, bonded to H, N and C; counted from free pyridine's C bonded to H, N and C; its own record has a doubt; its sort is unchecked against measurements. Its energy was slow to settle, probably as electrons drifted into a level that the hole pulls down, so every functional's value may include some or all of that transfer.", "HSE06": -0.2, "PBEsol": -0.35}, {"member": "bare In₀.₅Ga₀.₅As(110)", "note": "1s of C in pyridine, bonded to H, N and C; counted from free pyridine's C bonded to H, N and C; its own record has a doubt; its sort is unchecked against measurements. Its energy was slow to settle, probably as electrons drifted into a level that the hole pulls down, so every functional's value may include some or all of that transfer.", "HSE06": -0.37, "PBEsol": -0.55}, {"member": "bare zinc-blende ZnS(110)", "note": "1s of C in pyridine, bonded to H, N and C; counted from free pyridine's C bonded to H, N and C; its own record has a doubt; its sort is unchecked against measurements. Its energy was slow to settle, probably as electrons drifted into a level that the hole pulls down, so every functional's value may include some or all of that transfer.", "HSE06": 0.24}]}, {"quantity": "shift from free pyridine's C bonded to H and 2 C, in eV", "methods_and_checks": ["Plane-wave PAW DFT in VASP 6.6.1, as the difference of total energies with and without a core hole, corrected on a surface for the hole's periodic images. Each functional takes the same structure, which r²SCAN+rVV10 in our DFT code relaxed, mostly from a learned potential's proposal. Each element's binding energies are tied to one measured line, so the functionals' agreement on their size shows little, and it's their changes between members that test them. The runs have a frozen core, and on our test molecules r²SCAN's 2p shifts of Al, Si, P and S were on average 6 to 7% larger than all-electron PySCF's, by up to 0.6 eV, and some metals' were off by as large a share or more. A small shift whose initial- and final-state parts nearly cancel can be off by a larger one. A member with unlike atoms of an element gives the sort that its note names. Unless the quantity names an element, that atom can be of another element from one member to the next, as the one that binds comes first. Outside metals each face has its own zero, its vacuum level, so a change of binding energy between faces includes that of their potentials, and spectra wouldn't show it as it stands. Members can differ in their site and coverage, and their own records have the known errors."], "members": [{"member": "bare GaAs(110)", "note": "1s of C in pyridine, bonded to H and 2 C; counted from free pyridine's C bonded to H and 2 C (the one at 290.70 eV in r²SCAN, 1.39 and 1.39 Å from its heavy neighbours); its own record has a doubt; its sort is unchecked against measurements. Its energy was slow to settle, probably as electrons drifted into a level that the hole pulls down, so every functional's value may include some or all of that transfer. Of its like atoms that share a line, only the one with the hole gives the shift. They differ in the gas, so a step to another member can include a change of atom."}, {"member": "bare InP(110)", "note": "1s of C in pyridine, bonded to H and 2 C; counted from free pyridine's C bonded to H and 2 C (the one at 290.70 eV in r²SCAN, 1.39 and 1.39 Å from its heavy neighbours); its own record has a doubt; its sort is unchecked against measurements. Its energy was slow to settle, probably as electrons drifted into a level that the hole pulls down, so every functional's value may include some or all of that transfer. Of its like atoms that share a line, only the one with the hole gives the shift. They differ in the gas, so a step to another member can include a change of atom.", "HSE06": -0.28, "PBEsol": -0.42}, {"member": "bare In₀.₅Ga₀.₅As(110)", "note": "1s of C in pyridine, bonded to H and 2 C; counted from free pyridine's C bonded to H and 2 C (the one at 290.70 eV in r²SCAN, 1.39 and 1.39 Å from its heavy neighbours); its own record has a doubt; its sort is unchecked against measurements. Its energy was slow to settle, probably as electrons drifted into a level that the hole pulls down, so every functional's value may include some or all of that transfer. Of its like atoms that share a line, only the one with the hole gives the shift. They differ in the gas, so a step to another member can include a change of atom.", "PBEsol": -0.52}, {"member": "bare zinc-blende ZnS(110)", "note": "1s of C in pyridine, bonded to H and 2 C; counted from free pyridine's C bonded to H and 2 C (the one at 290.70 eV in r²SCAN, 1.39 and 1.39 Å from its heavy neighbours); its own record has a doubt; its sort is unchecked against measurements. Its energy was slow to settle, probably as electrons drifted into a level that the hole pulls down, so every functional's value may include some or all of that transfer. Of its like atoms that share a line, only the one with the hole gives the shift. They differ in the gas, so a step to another member can include a change of atom.", "HSE06": 0.14, "PBEsol": 0.01}]}, {"quantity": "shift from the substrate's own line, of a surface atom that the species has changed, in eV", "methods_and_checks": ["Plane-wave PAW DFT in VASP 6.6.1, as the difference of total energies with and without a core hole, corrected on a surface for the hole's periodic images. Each functional takes the same structure, which r²SCAN+rVV10 in our DFT code relaxed, mostly from a learned potential's proposal. Each element's binding energies are tied to one measured line, so the functionals' agreement on their size shows little, and it's their changes between members that test them. The runs have a frozen core, and on our test molecules r²SCAN's 2p shifts of Al, Si, P and S were on average 6 to 7% larger than all-electron PySCF's, by up to 0.6 eV, and some metals' were off by as large a share or more. A small shift whose initial- and final-state parts nearly cancel can be off by a larger one. A member with unlike atoms of an element gives the sort that its note names. Unless the quantity names an element, that atom can be of another element from one member to the next, as the one that binds comes first. Outside metals each face has its own zero, its vacuum level, so a change of binding energy between faces includes that of their potentials, and spectra wouldn't show it as it stands. Members can differ in their site and coverage, and their own records have the known errors."], "members": [{"member": "bare GaAs(110)", "note": "2p3/2 of surface Ga bonded to 3 As, and to N of the species; its sort is unchecked against measurements", "r²SCAN": 0.08, "HSE06": 0.09, "PBEsol": 0.08}, {"member": "bare InP(110)", "note": "3d5/2 of surface In bonded to 3 P, and to N of the species; its sort is unchecked against measurements", "r²SCAN": 0.01, "HSE06": 0.03, "PBEsol": 0.02}, {"member": "bare In₀.₅Ga₀.₅As(110)", "note": "2p3/2 of surface Ga bonded to 3 As, and to N of the species; its sort is unchecked against measurements", "r²SCAN": 0.04, "HSE06": 0.06, "PBEsol": 0.04}, {"member": "bare zinc-blende ZnS(110)", "note": "2p3/2 of surface Zn bonded to 3 S, and to N of the species; its sort is unchecked against measurements", "r²SCAN": -0.29, "HSE06": -0.28, "PBEsol": -0.24}], "agreement": {"all methods": {"on_each_member's_sign": {"agree": 1, "disagree": 0, "too_close_to_tell": 3}, "on_each_pair's_order": {"agree": 3, "disagree": 0, "too_close_to_tell": 3}}, "HSE06 against r²SCAN": {"on_each_member's_sign": {"agree": 1, "disagree": 0, "too_close_to_tell": 3}, "on_each_pair's_order": {"agree": 3, "disagree": 0, "too_close_to_tell": 3}, "mean_difference": 0.015, "mean_absolute_difference_as_percent_of_the_mean_size": 14.3, "mean_absolute_difference_in_changes_between_members_as_percent_of_their_mean_size": 3.5}, "PBEsol against r²SCAN": {"on_each_member's_sign": {"agree": 1, "disagree": 0, "too_close_to_tell": 3}, "on_each_pair's_order": {"agree": 3, "disagree": 0, "too_close_to_tell": 3}, "mean_difference": 0.015, "mean_absolute_difference_as_percent_of_the_mean_size": 14.3, "mean_absolute_difference_in_changes_between_members_as_percent_of_their_mean_size": 14.0}}}]}